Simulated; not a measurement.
{"formula": "GaTe0.5S0.5", "space_group": "P6_3/mmc", "property": "random alloy", "of": {"alloy": "GaTe1-xSx", "x": 0.5}, "method": {"name": "r²SCAN+rVV10 on a special quasirandom cell of 88 atoms, at 0 K and without the entropy of mixing; the gap is HSE06's without spin–orbit coupling, self-consistent on one k-point, plus what a dense mesh adds in the end members, and with degenerate band edges averaged", "program": "The DFT code, and icet 4.0 for the arrangement", "known_error": "In our tests on 150 semiconductors to which it gave 1 to 4 eV, HSE06 missed the measured gap by 0.3 eV on average, and was up to about 1 eV too narrow in ionic ones; in 15 alloys, mostly of tetrahedral semiconductors, its bowing was 0.2 eV off on average."}, "notes": ["The distances are means over each shared site's 3 nearest atoms.", "The formation energy is relative to α-Ga, trigonal Te and orthorhombic S₈."], "caution": "Some of these results are doubtful; see the notes after them.", "values": {"band_gap_eV": 1.76, "band_gap_with_spin_orbit_eV": 1.71, "gap_type": "indirect", "valence_top_at": "Γ", "conduction_bottom_at": "M", "least_direct_gap_eV": 1.86, "bowing_at_this_x_eV": -0.59, "end_members_gaps_in_this_structure_eV": {"GaTe": 0.89, "GaS": 2.33}, "mixing_energy_meV_per_atom": 37.5, "interaction_parameter_eV_per_shared_site": 0.3, "formation_energy_eV_per_atom": -0.556, "density_g_per_cm3": 4.71, "volume_Å3_per_atom": 26.37, "volume_above_vegards_law_percent": 2.4, "mean_nearest_neighbour_distances_Å": {"Ga–Te": 2.64, "Ga–S": 2.36}}, "structure": {"cell": {"a": 3.818, "c": 16.712}, "sites": [["Ga", "4f", "1/3", "2/3", 0.1774], [{"Te": 0.5, "S": 0.5}, "4f", "1/3", "2/3", 0.6076]], "relaxed_in": "r²SCAN+rVV10", "starting_structure": "one between the relaxed GaTe and GaS, both begun in the structure of GaTe, which is a calculated one from the Materials Project"}, "ground_state": {"method": "r²SCAN+rVV10", "program": "dft", "energy_above_hull_meV_per_atom": 40}, "notes_on_the_results": {"notes": ["The gap lies 0.1 eV above the line between the end members', and may be too wide by about as much, since so small a cell lacks the larger clusters that would narrow it. The bowing is in the same doubt.", "The gap with spin–orbit coupling is HSE06's, less the 0.05 eV that the coupling takes from r²SCAN+rVV10's gap in this cell.", "The structure is the supercell's average, in GaTe's symmetry, and the atoms lie up to 0.37 Å from its sites. A learned potential took the relaxation's first steps, and DFT finished it."]}, "run_times": {"this_property": ["r²SCAN+rVV10 single point, 2 runs (8 atoms, 72 k-points): 8 s and 11 s (spin-polarised) on 4 vCPUs (AMD EPYC).", "r²SCAN+rVV10 relaxation (8 atoms, 98 k-points, 7 steps): 13 s on 4 vCPUs (AMD EPYC).", "r²SCAN+rVV10 relaxation (8 atoms, 243 k-points, 5 steps): 6 s on 16 vCPUs (AMD EPYC).", "r²SCAN+rVV10 single point with band energies (8 atoms, 128 k-points, bands at 79 k-points): 7 s on 16 vCPUs (AMD EPYC).", "r²SCAN+rVV10 single point with band energies, 2 runs (8 atoms, 128 k-points): 10 s (bands at 10 k-points) and 12 s (bands at 18 k-points) on 4 vCPUs (AMD EPYC).", "r²SCAN+rVV10+SOC single point with band energies (8 atoms, 72 k-points, bands at 9 k-points): 7 s on 16 vCPUs (AMD EPYC).", "The learned potential PET-MAD, first guess at the structure, which DFT may not use (8 atoms): 18 s on 4 vCPUs (Intel Xeon).", "r²SCAN+rVV10 single point, 3 runs (8 atoms): from 13 s to 17 s (both of those: 88 k-points) on 4 vCPUs, summing to 47 s.", "r²SCAN+rVV10 relaxation (8 atoms, 98 k-points, 7 steps): 22 s on 4 vCPUs (Intel Xeon).", "r²SCAN+rVV10 relaxation, 2 runs: 8 s (8 atoms, 363 k-points, 4 steps) and 3.9 min (88 atoms, 2×2×2 k-mesh, 8 steps) on 16 vCPUs (Intel Xeon).", "r²SCAN+rVV10 single point with band energies, 4 runs (8 atoms): from 6 s (11 k-points, bands at 3 k-points) to 12 s (98 k-points, bands at 53 k-points) on 4 vCPUs, summing to 37 s.", "r²SCAN+rVV10 single point with band energies (88 atoms, 1 k-point, bands at 4 k-points): 60 s on 16 vCPUs (Intel Xeon).", "The learned potential PET-MAD, relaxations of the shaken end members, with the choice of their supercell (88 atoms): 27 s on 4 vCPUs (Intel Xeon).", "HSE06 single point with band energies, 4 runs (8 atoms, bands at 3 k-points): from 13 s (11 k-points) to 44 s (98 k-points) on 16 vCPUs, summing to 1.8 min.", "icet and the learned potential PET-MAD, search for a special quasirandom structure, and its relaxation to start DFT from (88 atoms): 38 s on 4 vCPUs (Intel Xeon).", "r²SCAN+rVV10+SOC single point with band energies, 2 runs (8 atoms, 11 k-points, bands at 3 k-points): 14 to 19 s each on 4 vCPUs.", "r²SCAN+rVV10+SOC single point with band energies (88 atoms, 1 k-point, bands at 2 k-points): 68 s on 16 vCPUs (AMD EPYC).", "HSE06 single point with unfolded bands (88 atoms, 1 k-point, bands at 2 k-points): 24 min on 32 vCPUs (Intel Xeon).", "Together these used 15 vCPU-hours.", "Of these, the runs added for a random alloy's supercell (methods run: r²SCAN+rVV10, a learned potential, HSE06, r²SCAN+rVV10+SOC) used 15 vCPU-hours.", "A calculation may also rest on runs that weren't added for it.", "Its runs, timed or not, include those on its pure end members."]}}